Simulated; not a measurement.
{"formula": "CsCN3O6", "space_group": "P2_1/c", "property": "surface energy and band edges", "of": {"face": "(0 1 0)", "termination": "O (out of CsO), with O (out of NO) at 0.90 Å, N (out of NO) at 1.22 Å, N at 1.48 Å, O at 1.68 Å, CO at 1.88 Å, Cs (out of CsO) at 2.08 Å, O at 2.71 Å, N at 2.92 Å, O at 3.08 Å, O at 3.26 Å, N at 3.42 Å, O at 3.62 Å and CsO at 4.23 Å beneath it as cut"}, "method": {"name": "r²SCAN on a slab", "program": "dft"}, "notes": ["The cut isn't flat, but goes round some atoms.", "The cut breaks 18.2 Cs–O (3.27 to 3.50 Å) bonds per nm², for the two new faces together.", "The slab is bare and stoichiometric. A learned potential (PET-OMat) chose its cut and starting positions, from which r²SCAN relaxed it.", "The remaining notes are on the crystal's structure and ground state.", "The gap in r²SCAN is typically 20 to 30% too narrow, by our tests."], "caution": "Some of these results are doubtful; see the notes after them.", "structure": {"cell": {"a": 8.147, "b": 8.396, "c": 11.494, "beta": 124.97}, "sites": [["Cs", "4e", 0.1216, 0.1204, 0.3842], ["C", "4e", 0.4, 0.6006, 0.6213], ["N", "4e", 0.2766, 0.5173, 0.6522], ["N", "4e", 0.3178, 0.7207, 0.519], ["N", "4e", 0.4021, 0.0487, 0.8107], ["O", "4e", 0.1332, 0.7394, 0.4463], ["O", "4e", 0.1526, 0.5926, 0.6586], ["O", "4e", 0.301, 0.1275, 0.1714], ["O", "4e", 0.3101, 0.0731, 0.865], ["O", "4e", 0.3242, 0.5204, 0.1951], ["O", "4e", 0.4289, 0.6958, 1.0034]], "relaxed_in": "r²SCAN", "starting_structure": "a measured one from the Crystallography Open Database", "slab": {"atoms": 88, "thickness_A": 16.8, "surface_cell": {"a": 8.15, "b": 9.55, "gamma": 99.4}}}, "values": {"surface_energy_J_per_m2": null, "ionisation_energy_eV": null, "electron_affinity_eV": null}, "ground_state": {"method": "r²SCAN", "program": "dft", "energy_above_hull_meV_per_atom": 473, "magnetic_order": "none"}, "notes_on_the_results": {"notes": ["More than 3.5 Å below the face, neighbouring atoms move 0.7 Å against each other as the slab relaxes, so it may no longer be a piece of this crystal. So its figures are unreliable, and none is given as a value."], "on_the_method": {"known_error": "None applies, since it gives no value."}}, "run_times": {"this_property": ["The learned potential PET-OMat, first guess at the structure, which DFT may not use (44 atoms): 17 s on 4 vCPUs (AMD EPYC).", "The learned potential PET-OMat, screening and relaxations of candidate slabs, 4 runs: from 3.0 min (at most 128 atoms, 1 face) to 13 min (at most 200 atoms, 6 faces) on 16 vCPUs (Intel Xeon), summing to 31 min.", "r²SCAN relaxation in a fixed cell, 6 runs (4 k-points, cell with vacuum): from 30 s (88 atoms, 6 steps) to 81 s (132 atoms, 7 steps) on 16 vCPUs (AMD EPYC), summing to 6.0 min.", "r²SCAN single point, 10 runs: from 8 s (44 atoms, 3×3×3 k-mesh) to 51 s (132 atoms, 9 k-points, cell with vacuum) on 16 vCPUs (AMD EPYC), summing to 4.4 min.", "r²SCAN single point with band energies, 3 runs: from 14 s (44 atoms, 3×3×3 k-mesh, bands at 1 k-point) to 2.6 min (132 atoms, 9 k-points, bands at 20 k-points, cell with vacuum) on 16 vCPUs, summing to 4.8 min.", "r²SCAN single point with band energies (44 atoms, 12 k-points, bands at 1 k-point): 15 s on 4 vCPUs (AMD EPYC).", "HSE06 single point with band energies (44 atoms, 3×3×3 k-mesh, bands at 3 k-points): 35 s on 32 vCPUs (AMD EPYC).", "HSE06 single point (88 atoms, 4 k-points, cell with vacuum): 85 s on 16 vCPUs (AMD EPYC).", "Together these used 13 vCPU-hours.", "These runs were for 4 cuts of its faces together."]}}